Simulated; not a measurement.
{"formula": "CaSc2Au2", "space_group": "P4/mbm", "property": "plasma frequency and Fermi velocity", "method": {"name": "r²SCAN", "program": "The DFT code and BoltzTraP2 26.3.1", "known_error": "In our tests on 28 metals, its plasma frequencies missed the measured ones by 13% in the median and were mostly too high, most of all in the magnets Fe and FeSn, at 1.7 and 2.6 times the measured."}, "notes": ["BoltzTraP2 interpolated the bands from 250 irreducible k-points. The sums over the Fermi surface are at 300 K, without spin–orbit coupling. The plasma frequency is Drude's, unscreened. All electrons are taken to have one mean free path λ, which isn't calculated. Correlations that make electrons heavier are left out."], "values": {"plasma_frequency_eV": 2.73, "rms_fermi_velocity_1e5_m_per_s": 2.72, "resistivity_times_mean_free_path_1e-16_ohm_m2": 20.8, "lowest_plasma_frequency_eV": 2.22, "highest_plasma_frequency_eV": 3.53, "resistivity_times_mean_free_path_along_best_axis_1e-16_ohm_m2": 14.3, "resistivity_times_mean_free_path_along_worst_axis_1e-16_ohm_m2": 26.9}, "structure": {"cell": {"a": 8.028, "c": 3.469}, "sites": [["Ca", "2a", 0, 0, 0], ["Sc", "4h", 0.152, 0.652, 0.5], ["Au", "4g", 0.3613, 0.8613, 0]], "relaxed_in": "r²SCAN", "starting_structure": "a calculated one from the Alexandria database"}, "ground_state": {"method": "r²SCAN", "program": "dft", "energy_above_hull_meV_per_atom": 108, "magnetic_order": "none"}, "notes_on_the_results": {"notes": ["The plasma frequency is 2.22 eV in the ab plane and 3.53 along c, with a root mean square of 2.73. On their own k-mesh, these sums have 0.86 states per eV and atom at the Fermi level.", "The resistivity times λ is 26.9 × 10⁻¹⁶ Ω m² in the ab plane and 14.3 along c, with a harmonic mean of 20.8."]}, "run_times": {"this_property": ["r²SCAN single point with band energies (10 atoms, 192 k-points, bands at 48 k-points): 29 s on 4 vCPUs (Intel Xeon).", "r²SCAN single point with band energies, 4 runs (10 atoms, 192 k-points): from 10 s to 26 s (both of those: bands at 320 k-points) on 16 vCPUs, summing to 61 s.", "BoltzTraP2, band interpolation and Boltzmann transport, 3 runs (10 atoms, 8 bands): from 4 s (48 irreducible k-points) to 5 s (250 irreducible k-points) on 4 vCPUs (AMD EPYC), summing to 13 s.", "Together these used 19 vCPU-minutes."]}}